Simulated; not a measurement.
{"formula": "BaSrAgBi", "space_group": "F-43m", "property": "relaxed structure and formation energy", "method": {"name": "r²SCAN+rVV10", "program": "dft", "known_error": "On compounds with a large volume per atom in our tests, it missed measured formation enthalpies by 0.06 eV per atom and volumes by 1.7% on average. Its competing phases and elements may have used one too. Put on one zero, their energies agreed within 0.13 meV per atom in nine of ten, but about one magnetic run in fifty ended in another state."}, "notes": ["A learned potential took the relaxation's first steps, and DFT finished it. No distortion of lower symmetry was looked for, except any that an order of spins or orbitals brings, so the crystal may be unstable against one.", "The values with spin–orbit coupling rest on a further run, with no atom moved. All the others leave it out.", "The hull is built from a list of measured and predicted phases of these elements, in the same method. Most of those were relaxed by a learned potential and then loosely by DFT, which in a few left the potential's cell as it was.", "In our tests the cohesive energies of 22 transition metals missed by 0.4 eV per atom on average, and a compound carries its elements' errors in proportion.", "Without spin–orbit coupling, which lowers free atoms of Tl, Pb, Bi and Po, the cohesive energy is too high.", "The formation energy is relative to bcc Ba, fcc Sr (ferromagnetic in r²SCAN+rVV10, unlike the real metal; the moments lower that metal by about 8 meV per Sr atom), fcc Ag and rhombohedral Bi.", "Our list of phases has no other structure of this formula, so none was compared."], "caution": "Some of these results are doubtful; see the notes after them.", "values": {"formation_energy_eV_per_atom": -0.748, "energy_above_hull_meV_per_atom": 77, "cohesive_energy_eV_per_atom": 3.22, "band_gap_eV": 0.2, "gap_is_direct": false, "least_direct_gap_eV": 0.72, "density_g_per_cm3": 6.6, "volume_Å3_per_atom": 34.09, "magnetic_order": "none", "formation_energy_with_spin_orbit_eV_per_atom": -0.74, "band_gap_with_spin_orbit_eV": 0.14, "least_direct_gap_with_spin_orbit_eV": 0.62, "dimensions_of_bonding": 3, "is_polar": false, "nearest_neighbours_Å": {"Ba–Ag": 3.54, "Ba–Bi": 3.54, "Sr–Ag": 3.54}, "neighbours": {"Ba": "4 Ag at 3.54 Å, 4 Bi at 3.54 Å and 6 Sr at 4.09 Å", "Sr": "4 Ag at 3.54 Å, 4 Bi at 3.54 Å and 6 Ba at 4.09 Å", "Ag": "4 Sr at 3.54 Å and 4 Ba at 3.54 Å", "Bi": "4 Ba at 3.54 Å and 4 Sr at 3.54 Å"}, "lowest_mixture_of_other_formulas": [{"formula": "Ba5Bi3", "space_group": "P6_3/mcm", "share_of_atoms": 0.4, "formation_energy_eV_per_atom": -1.155, "structure_is_from": "the Materials Project"}, {"formula": "Sr5Bi3", "space_group": "P6_3/mcm", "share_of_atoms": 0.267, "formation_energy_eV_per_atom": -1.096, "structure_is_from": "the Materials Project"}, {"formula": "SrAg5", "space_group": "P6/mmm", "share_of_atoms": 0.167, "formation_energy_eV_per_atom": -0.161, "structure_is_from": "the Materials Project"}, {"formula": "SrAg2", "space_group": "Imma", "share_of_atoms": 0.167, "formation_energy_eV_per_atom": -0.263, "structure_is_from": "the Materials Project"}], "energy_above_that_mixture_meV_per_atom": 77}, "structure": {"cell": {"a": 8.171}, "sites": [["Ba", "4a", 0, 0, 0], ["Sr", "4b", 0.5, 0.5, 0.5], ["Ag", "4c", 0.25, 0.25, 0.25], ["Bi", "4d", 0.75, 0.75, 0.75]], "relaxed_in": "r²SCAN+rVV10", "before_relaxation": {"source": "a calculated one from the Alexandria database", "space_group": "F-43m", "cell": {"a": 8.292}, "sites": [["Ba", "4a", 0, 0, 0], ["Sr", "4b", 0.5, 0.5, 0.5], ["Ag", "4c", 0.25, 0.25, 0.25], ["Bi", "4d", 0.75, 0.75, 0.75]]}}, "notes_on_the_results": {"notes": ["With a gap as narrow as this crystal's, r²SCAN+rVV10 can put the wrong valley lowest, as it does in Ge.", "No moments survive from a start with parallel spins.", "The band gap is indirect, from a point near k = (0.4, 0.4, 0.4) to a point near k = (0.42, 0, 0). The least direct gap lies at a point near k = (0.43, 0.03, 0). Here k is in the reciprocal axes of the conventional cell.", "Spin–orbit coupling changes the gap by at most a third, and on average narrows the direct gaps by under a third of the least one, so the bands are taken not to be inverted by it.", "In r²SCAN+rVV10, a gap as narrow as this crystal's is often half the real one, or less."]}, "run_times": {"relaxation_and_ground_state": ["The learned potential PET-MAD, first guess at the structure, which DFT may not use (4 atoms): 13 s on 4 vCPUs (Intel Xeon).", "r²SCAN+rVV10 single point, 6 runs (4 atoms): from 6 s (5×5×5 k-mesh, light settings) to 10 s (5×5×5 k-mesh, spin-polarised, light settings) on 4 vCPUs (AMD EPYC), summing to 45 s.", "r²SCAN+rVV10 relaxation (4 atoms, 5×5×5 k-mesh, 5 steps): 11 s on 4 vCPUs (AMD EPYC).", "r²SCAN+rVV10 single point with band energies, 5 runs (4 atoms, 6×6×6 k-mesh): from 8 s (bands at 19 k-points) to 17 s (bands at 70 k-points) on 4 vCPUs (AMD EPYC), summing to 61 s.", "r²SCAN+rVV10+SOC single point with band energies (4 atoms, 5×5×5 k-mesh, bands at 12 k-points): 15 s on 4 vCPUs (AMD EPYC).", "r²SCAN+rVV10+SOC single point with band energies (4 atoms, 5×5×5 k-mesh, with a search for the band edges over many further k-points): 12 s on 16 vCPUs (AMD EPYC).", "Together these used 13 vCPU-minutes."]}}